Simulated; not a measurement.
{"formula": "Sr2Ir3Al9", "space_group": "Cmcm", "property": "optical response and colour of a metal", "method": {"name": "r²SCAN", "program": "dft", "known_error": "In our tests on 21 metals, its reflectance near 633 nm missed the measured one by 4 percentage points in the median, but by 19 to 28 in copper, TiN and AuAl₂, and in an earlier test by 38 in VN."}, "notes": ["The spectrum is that of independent particles, without local fields or spin–orbit coupling. The free electrons' damping isn't calculated, but taken as 0.1 eV. The transitions between bands are smeared by 0.1 eV, and their lifetimes, which would smooth peaks and dips, are left out.", "A reflectance is a flat surface's at normal incidence, and the colour is that of its mirror reflection in daylight. They and ε are means over polarisations. The film is free-standing and has that mean ε, and the sunlight is AM1.5G. The sphere is far smaller than the wavelength, and a value for a range is a mean over photon energy. The dip is the lowest clear local minimum from 390 to 750 nm, and its place is only rough.", "The lowest plasmon is taken as the first energy at which ε₁ rises through zero with an ε₂ under 2, or under 5 if that zero is sharp. The strongest peak of energy loss can lie far higher. Over 8 eV ε₁ often grazes zero, so the plasmon can be many eV wide, and another zero could have counted. Its energy hasn't been tested against measurement."], "values": {"unscreened_plasma_energy_of_free_electrons_eV": 3.15, "least_unscreened_plasma_energy_over_polarisations_eV": 1.47, "polarisation_of_plasmon_and_onset": "along b", "lowest_plasmon_eV": 16.13, "interband_onset_eV": null, "reflectance_percent": {"450 nm": 46, "550 nm": 42, "633 nm": 41, "650 nm": 41}, "permittivity_at_633_nm": {"ε1": 8.6, "ε2": 13}, "dip_in_reflectance": {"wavelength_nm": 610, "reflectance_percent": 40}, "interband_ε2": {"0.5 eV": 29, "0.75 eV": 24, "1 eV": 24, "1.25 eV": 18, "1.5 eV": 13, "2 eV": 13, "3 eV": 18, "5 eV": 8.9}, "colour_CIELAB": {"L*": 71, "a*": -1, "b*": -4, "C*": 4}, "sunlight_absorbed_by_an_opaque_piece_percent": 52, "daylight_through_a_10_nm_film_percent": 30, "width_of_hyperbolic_range_eV": 0.0, "absorption_of_a_small_sphere_in_water_um2_per_um3": {"400 to 700 nm": 11, "700 to 1350 nm": 6.6}, "mean_interband_ε2_from_800_to_2500_nm": 21}, "structure": {"cell": {"a": 13.148, "b": 7.753, "c": 9.725}, "sites": [["Sr", "8g", 0.1524, 0.1806, 0.25], ["Ir", "4a", 0, 0, 0], ["Ir", "8e", 0.3325, 0, 0], ["Al", "4c", 0, 0.8729, 0.25], ["Al", "8f", 0, 0.3309, -0.0005], ["Al", "8g", 0.1119, 0.5779, 0.25], ["Al", "16h", 0.1701, 0.1621, 0.5703]], "relaxed_in": "r²SCAN", "starting_structure": "a guess, made by putting other elements into another crystal's structure, and relaxing or resizing it with learned potentials"}, "ground_state": {"method": "r²SCAN", "program": "dft", "energy_above_hull_meV_per_atom": 0, "magnetic_order": "none"}, "notes_on_the_results": {"notes": ["The free electrons' plasma energy is 3.15 eV (3.6 along a, 3.8 along b and 1.5 along c). The plasmon is given for light polarised along b, where the crystal conducts best. That polarisation's ε₁ first rises through zero at 1.70 eV, but with an ε₂ of 11 that is too damped to count as a plasmon. The lowest zero that is sharp, or has little loss, is the plasmon at 16.13 eV.", "Up to 8 eV, the mean ε₂ of the transitions between bands has a local peak of 18 at 3.0 eV. For light polarised along b, the ε₂ of the transitions between bands is already over 1 at 0.3 eV, the lowest energy that is looked at, so no onset is given. A clear window, in which it stays under 1 just above the plasmon, is looked for only where the plasmon lies under 5 eV.", "At 633 nm, by axis, ε is 8.2 + 11i along a, 3.3 + 9.3i along b and 14 + 18i along c. Depending on the polarisation, it reflects 39% along a, 36% along b and 47% along c, a contrast of 11 points.", "Between 0.5 and 5 eV, a small sphere of it in water absorbs with its most prominent peak at 1.65 eV, where its cross-section for each volume is 11 μm² per μm³ and ε is 0.05 + 9.5i for the polarisation that absorbs most. By 5 eV that cross-section has risen further, to 58. The sphere's plasmon needs ε₁ near −3.5 and a small ε₂.", "From 0.38 eV to 1.69 eV, ε₁ is negative for one polarisation and positive for another, and that is the widest of several such stretches. But to count as hyperbolic it has to be larger in size than ε₂ in both, and no such range is 0.05 eV wide. Within that stretch it comes nearest at 0.58 eV, where ε is −9.4 + 44i along a, −26 + 40i along b and 10 + 16i along c."]}, "run_times": {"this_property": ["r²SCAN single point with independent-particle optics (28 atoms, 144 k-points, 72-point k-mesh for the optics, 295 bands, k·p interpolation between the k-points): 81 s on 16 vCPUs (AMD EPYC)."]}}